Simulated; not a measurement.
{"formula": "C14H12N2NiO4", "space_group": "P2_1/c", "property": "relaxed structure and formation energy", "method": {"name": "r²SCAN+rVV10", "program": "dft", "known_error": "On molecular and organic crystals with hydrogen in our tests, none with a Hubbard U, it put 14 formation energies 0.1 eV per atom below their measured enthalpies, and made volumes 5% too small, on average. Its competing phases and elements may have used any of our builds. Put on one zero, their energies agreed within 0.13 meV per atom in nine of ten, but about one magnetic run in fifty ended in another state."}, "notes": ["The hull is built from a list of measured and predicted phases of these elements, in the same method. Most of those were relaxed by a learned potential and then loosely by DFT, which in a few left the potential's cell as it was.", "In our tests the cohesive energies of 22 transition metals missed by 0.4 eV per atom on average, and a compound carries its elements' errors in proportion.", "The formation energy leaves out zero-point energy, which matters with so much hydrogen.", "The cohesive energy is relative to free atoms, and not to free molecules.", "An organic compound can lie far above the hull and still keep, since its bonds change only over high barriers.", "The groups are judged by their atoms' distances, and leave out bonds to metals.", "A label such as H1 counts that element's sites, in the structure's order.", "The formation energy is relative to N₂ molecules, H₂ molecules, ferromagnetic fcc Ni, graphite and O₂ molecules.", "Our list of phases has no other structure of this formula, so none was compared."], "caution": "Some of these results are doubtful; see the notes after them.", "values": {"formation_energy_eV_per_atom": -0.173, "energy_above_hull_meV_per_atom": 288, "cohesive_energy_eV_per_atom": 5.08, "band_gap_eV": 1.79, "gap_is_direct": false, "least_direct_gap_eV": 1.82, "density_g_per_cm3": 1.81, "volume_Å3_per_atom": 9.18, "magnetic_order": "none", "covalent_groups_of_non_metals_per_formula_unit": {"C7H6NO2": 2}, "dimensions_of_bonding": 0, "is_polar": false, "nearest_neighbours_Å": {"H–O": 0.99, "H–C": 1.08, "N–C": 1.29, "C–O": 1.31, "C–C": 1.38, "Ni–O": 1.83}, "neighbours": {"N": "1 C at 1.29 Å, 1 O at 1.38 Å (C–N–O 113°) and 1 Ni at 1.85 Å", "H1, H3, H4, H5 and H6": "1 C at 1.08 to 1.09 Å", "H2": "1 O at 0.99 Å, facing 1 O at 1.63 Å (O–H···O 140°)", "Ni": "2 O at 1.83 Å and 2 N at 1.85 Å [NiO₂N₂ square, angles 87 to 93°]", "C1, C2, C3 and C6": "1 H at 1.08 to 1.09 Å and 2 C at 1.38 to 1.41 Å (C–C–C 119 to 121°)", "C4": "1 H at 1.09 Å, 1 N at 1.29 Å and 1 C at 1.42 Å (N–C–C 124°)", "C5": "1 O at 1.31 Å and 2 C at 1.41 and 1.42 Å", "C7": "3 C (1 at 1.41 and 2 at 1.42 Å)", "O1": "1 H at 0.99 Å and 1 N at 1.38 Å", "O2": "1 C at 1.31 Å and 1 Ni at 1.83 Å (C–O–Ni 130°)"}, "lowest_mixture_of_other_formulas": [{"formula": "C", "share_of_atoms": 0.409}, {"formula": "(NH4)2CO3·H2O", "space_group": "Pnma", "share_of_atoms": 0.258, "formation_energy_eV_per_atom": -0.855, "structure_is_from": "OQMD"}, {"formula": "NH3·H2O", "space_group": "Pbca", "share_of_atoms": 0.212, "formation_energy_eV_per_atom": -0.675}, {"formula": "H2O", "space_group": "R-3", "share_of_atoms": 0.091, "formation_energy_eV_per_atom": -1.067, "structure_is_from": "the Materials Project"}, {"formula": "Ni", "share_of_atoms": 0.03}], "energy_above_that_mixture_meV_per_atom": 288}, "structure": {"cell": {"a": 4.804, "b": 7.309, "c": 17.265, "beta": 88.77}, "sites": [["N", "4e", 0.144, 0.1782, 0.0641], ["H", "4e", 0.0136, 0.1607, 0.7517], ["H", "4e", 0.0972, 0.6619, 0.9832], ["H", "4e", 0.1019, 0.0559, 0.3274], ["H", "4e", 0.2883, 0.6187, 0.2785], ["H", "4e", 0.389, 0.2161, 0.6476], ["H", "4e", 0.4643, 0.0517, 0.4265], ["Ni", "2a", 0, 0, 0], ["C", "4e", 0.1732, 0.1626, 0.7949], ["C", "4e", 0.2242, 0.1779, 0.3371], ["C", "4e", 0.324, 0.0068, 0.8104], ["C", "4e", 0.3341, 0.1617, 0.1155], ["C", "4e", 0.4203, 0.668, 0.59], ["C", "4e", 0.425, 0.1743, 0.3931], ["C", "4e", 0.4737, 0.5054, 0.6319], ["O", "4e", 0.0403, 0.1462, 0.5585], ["O", "4e", 0.2366, 0.676, 0.5348]], "relaxed_in": "r²SCAN+rVV10", "before_relaxation": {"source": "a measured one from the Crystallography Open Database", "space_group": "P2_1/c", "cell": {"a": 4.991, "b": 7.472, "c": 17.415, "beta": 90.65}, "sites": [["N", "4e", 0.1466, 0.1733, 0.0652], ["H", "4e", 0.045, 0.158, 0.76], ["H", "4e", 0.078, 0.672, 0.9672], ["H", "4e", 0.131, 0.088, 0.3311], ["H", "4e", 0.292, 0.586, 0.2867], ["H", "4e", 0.394, 0.243, 0.6418], ["H", "4e", 0.471, 0.081, 0.4202], ["Ni", "2a", 0, 0, 0], ["C", "4e", 0.1788, 0.1625, 0.7977], ["C", "4e", 0.2348, 0.1845, 0.3389], ["C", "4e", 0.3234, 0.0112, 0.8127], ["C", "4e", 0.3358, 0.1566, 0.1149], ["C", "4e", 0.418, 0.6649, 0.5887], ["C", "4e", 0.4326, 0.1815, 0.3941], ["C", "4e", 0.4739, 0.5089, 0.6301], ["O", "4e", 0.0458, 0.1526, 0.5614], ["O", "4e", 0.2329, 0.6731, 0.5334]]}}, "measured": ["Measured at an unlisted temperature: a = 4.991 Å, b = 7.472 Å, c = 17.415 Å and β = 90.65° (Rusanova et al., Acta Crystallographica E, 2011; COD 2228958). The relaxed volume is 6.7% smaller. In the measured cell, the relaxed fractional coordinates put every atom but H within 0.08 Å of its measured place, and every H within 0.31 Å. A measured place of H is often rough, above all where it was found with X-rays, which hardly see H and put it too near the atom that it is bonded to."], "notes_on_the_results": {"notes": ["DFT reaches this structure both by itself and after a learned potential has taken the relaxation's first steps. No distortion of lower symmetry was looked for, except any that an order of spins or orbitals brings, so the crystal may be unstable against one.", "Its volume ends 7% smaller than in the measured structure from which it began. The calculation leaves out thermal and zero-point expansion.", "The strongest bonds, judged by their lengths, form separate NiC₁₄O₄N₂H₁₂ groups, and the shortest contact between those is H–H at 2.17 Å. Between atoms other than H it is O–O at 2.97 Å.", "No moments survive from a start with parallel spins.", "The band gap is indirect, from the zone-boundary point k = (0.5, 0.5, 0.5) to Γ. The least direct gap lies at the zone-boundary point k = (0.5, 0, 0). Here k is in the reciprocal axes of the conventional cell.", "In our tests on crystals of molecules, so narrow a gap in r²SCAN+rVV10 was typically 40 to 50% narrower than HSE06's."]}, "run_times": {"relaxation_and_ground_state": ["The learned potential PET-OMat, first guess at the structure, which DFT may not use (66 atoms): 19 s on 4 vCPUs (Intel Xeon).", "r²SCAN+rVV10 single point, 2 runs (66 atoms, spin-polarised): 13 s (12 k-points) and 16 s (18 k-points) on 16 vCPUs (AMD EPYC).", "r²SCAN+rVV10 relaxation, 6 runs (66 atoms): from 12 s (36 k-points, 2 steps) to 93 s (30 k-points, spin-polarised, 15 steps) on 16 vCPUs, summing to 4.0 min.", "r²SCAN+rVV10 single point with band energies, 2 runs (66 atoms, 16 k-points): 15 s (bands at 56 k-points) and 27 s (bands at 48 k-points) on 16 vCPUs.", "Together these used 85 vCPU-minutes."]}}